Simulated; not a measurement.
{"formula": "Li2SnGeSe4", "space_group": "Cm", "property": "orbital make-up of the electronic states", "method": {"name": "r²SCAN+rVV10, with Löwdin's projections of the states", "program": "our DFT code", "known_error": "In our tests on 61 crystals, our DFT code and VASP agreed within 0.05 eV on a centre and 1 point on a share nine times in ten, but another choice of orbitals often changes a share by 10 to 60% of itself, and typically moves a centre by 0.1 eV, or by 0.3 for an early metal's d and 0.7 for a metal's p."}, "notes": ["Our DFT code projects the states on free atoms' orbitals, made orthogonal by Löwdin's method, and our own script averages over energy, so counts and shares are approximate.", "A shell's centre is the mean energy of the middle 80% of its filled states, over all its element's atoms, and its marks are the means around their 10% and 90% points. Its count includes its share of the bonds, so a formally empty shell has one too.", "Energies are from the valence-band top, and states are counted down to −17 eV. A shell may have gaps between its marks, so its centre is a mean and needn't be a level. Weight in a distant band can pull a mark far out, and the centre too.", "The shares of the highest filled and the lowest empty state are means over any states that are degenerate with them. Those within 0.3 eV can differ, since a flatter band nearby can outweigh that state.", "The rest of the states lies in shells that aren't named, such as most elements' outer s, or in no orbital, as between the atoms. Most metals' empty p shells aren't projected on, so their neighbours' counts and shares take in part of that weight.", "These states are calculated without spin–orbit coupling, which would split Se 4p and Sn 5p.", "The remaining notes are on the crystal's structure and ground state.", "The gap in r²SCAN+rVV10 is typically 20 to 30% too narrow, by our tests."], "values": {"filled_shells": {"Sn 5s": {"electrons_per_atom": 1.9, "centre_eV": -5.4, "lower_mark_eV": -8.2, "upper_mark_eV": -0.6}, "Sn 5p": {"electrons_per_atom": 1.7, "centre_eV": null, "lower_mark_eV": null, "upper_mark_eV": -0.9}, "Ge 4s": {"electrons_per_atom": 1.3, "centre_eV": -9.63, "lower_mark_eV": -14.0, "upper_mark_eV": -6.5}, "Ge 4p": {"electrons_per_atom": 2.3, "centre_eV": null, "lower_mark_eV": null, "upper_mark_eV": -2.2}, "Se 4p": {"electrons_per_atom": 4.7, "centre_eV": -2.25, "lower_mark_eV": -5.2, "upper_mark_eV": -0.7}}, "shares_within_0.3_eV_of_the_valence_band_top_percent": {"Se 4p": 75, "Sn 5s": 15, "Sn 5p": 7, "Ge 4p": 1, "the rest": 2}, "shares_within_0.3_eV_of_the_conduction_band_bottom_percent": {"Se 4p": 38, "Sn 5p": 27, "Ge 4s": 19, "Ge 4p": 3, "Sn 5s": 1, "the rest": 12}, "shares_of_the_highest_filled_state_percent": {"Se 4p": 75, "Sn 5s": 16, "Sn 5p": 7, "the rest": 1}, "shares_of_the_lowest_empty_state_percent": {"Sn 5p": 34, "Se 4p": 31, "Ge 4s": 17, "Ge 4p": 4, "Sn 5s": 1, "the rest": 13}}, "structure": {"cell": {"a": 8.382, "b": 9.648, "c": 6.224, "beta": 129.66}, "sites": [["Li", "4b", 0, 0.2472, 0], ["Sn", "2a", 0.0498, 0, 0.5441], ["Ge", "2a", 0.4848, 0, 0.4731], ["Se", "2a", 0.1339, 0, 0.0564], ["Se", "2a", 0.4811, 0, 0.8512], ["Se", "4b", 0.154, 0.2975, 0.5051]], "relaxed_in": "r²SCAN+rVV10", "starting_structure": "a calculated one from the Open Quantum Materials Database"}, "ground_state": {"method": "r²SCAN+rVV10", "program": "our DFT code", "energy_above_hull_meV_per_atom": 14, "magnetic_order": "none"}, "notes_on_the_results": {"notes": ["Part of Sn 5p lies far down, among the s bands, which pull its lower mark down to −10.7 eV, and can pull its centre too, which comes out at −3.19 eV, so neither is given as a value.", "Part of Ge 4p lies far down, among the s bands, which pull its lower mark down to −12.7 eV, and can pull its centre too, which comes out at −5.60 eV, so neither is given as a value."]}, "run_times": {"this_property": ["Our DFT code, r²SCAN+rVV10 single point with density of states (8 atoms, 150 k-points, 1,452-point k-mesh for the density of states): 54 s on 16 vCPUs (Intel Xeon)."]}}